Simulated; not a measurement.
{"formula": "YP5", "space_group": "P2_1/m", "property": "doping limits", "method": {"name": "r²SCAN supercells of the charged native defects, at one k-point, corrected for their size, and set against HSE06's band edges", "program": "VASP 6.6.1, with our DFT code for the band edges and the permittivity, and pydefect 0.10.1 for the correction", "known_error": "Where two crystals' limits differed by 0.75 eV or more, the one with the lower value had reached the higher measured carrier density in 26 of 26 p-type pairs, mostly against three oxides, and 36 of 47 n-type ones, and in wide gaps the limits can be too hopeful by 0.7 eV or more."}, "notes": ["A limit is the Fermi level at which the first of these native defects costs nothing, and says nothing of whether a dopant dissolves or is shallow."], "caution": "The crystal's structure or ground state is in some doubt; see the notes after the results.", "structure": {"cell": {"a": 4.97, "b": 9.419, "c": 5.367, "beta": 102.24}, "sites": [["Y", "2e", 0.003, 0.25, 0.3475], ["P", "2e", 0.2809, 0.25, 0.8936], ["P", "4f", 0.2881, 0.5287, 0.4035], ["P", "4f", 0.3847, 0.5919, 0.0456]], "relaxed_in": "r²SCAN", "starting_structure": "a calculated one from the Materials Project"}, "values": {"host_band_gap_eV": 0.71, "p_type_limit_above_valence_band_eV": -0.51, "n_type_limit_below_conduction_band_eV": -1.13, "growth_for_these_limits": "the best for each doping"}, "ground_state": {"method": "r²SCAN", "program": "our DFT code", "energy_above_hull_meV_per_atom": 0, "magnetic_order": "none"}, "notes_on_the_results": {"notes": ["The limits are from vacancies of Y and P; interstitial Y and P; the antisites Y on P and P on Y. Net charges are in brackets, with any spin. The elements' usual charges are no guide here, so each is taken with its electrons paired at growing charges of both signs, up to one that is too great for it, and beyond 4 only as far as its ions' full charges lead. One that involves only Y keeps its usual charge, though. Unpaired electrons are tried where one of those states has a level for them. A listed state needn't be the defect's stable one anywhere in the gap, and at a high charge may include carriers that the host traps beside it. A defect that rebuilds its bonds in a way that wasn't calculated may cost less, which would make a limit too hopeful. The supercell has 48 atoms, and its images lie 10.2 Å apart. There, at one mean-value k-point, away from Γ, VASP relaxed 92 defect structures with PBEsol, and then, with r²SCAN, each defect's best at each charge that it held. A relaxation stops, often at its first step in the second functional, once it is predicted to gain under 4 meV more in the first or 8 meV in the second, and that gain is counted. One that runs out of steps may have up to 50 meV left. The size correction (after Kumagai and Oba) uses a static permittivity of 12.4 to 14.7 by axis.", "Aligned by the mean electrostatic potential, HSE06's valence-band top lies 0.30 eV below r²SCAN's, and its conduction-band bottom 0.07 eV above r²SCAN's, whose gap is 0.34 eV with the supercell's settings. The chemical potentials are bounded by the crystal's competing phases, calculated in our DFT code with r²SCAN at 0 K. Any lower form of its own formula is ignored.", "p-type limit: −0.51 eV, counted from the valence-band top into the gap, and so inside the band. Only with the Fermi level there would interstitial P (3+) cost nothing. This is in the growth that favours p-type doping most, with chemical potentials, counted from the elements at 0 K, of −3.70 eV for Y and −0.05 eV for P, in equilibrium with solid YP from the Materials Project.", "In that growth, with the Fermi level at the valence-band top, the formation energies, in the order in which the donors would pin it, are 1.52 eV for interstitial P (3+), 1.27 eV for interstitial P (2+, spin 1/2), 2.03 eV for the P vacancy (3+), 2.13 eV for interstitial Y (3+), 0.75 eV for interstitial P (+), 5.20 eV for Y on P (6+), 1.85 eV for the P vacancy (2+, spin 1/2), 0.95 eV for the P vacancy (+), 3.82 eV for Y on P (4+), 1.96 eV for P on Y (2+), 3.16 eV for Y on P (3+, spin 1/2), 2.53 eV for interstitial Y (2+, spin 1/2) and 2.89 eV for Y on P (2+). Where a defect costs more at a greater charge, by these energies it never takes that charge with the Fermi level in the gap. Interstitial P (3+) has 3 P at 2.27 to 2.35 Å and 1 Y at 2.72 Å, and one P atom has moved 0.7 Å towards it.", "n-type limit: −1.13 eV, counted from the conduction-band bottom into the gap, and so inside the band. Only with the Fermi level there would the Y vacancy (3−) cost nothing. This is in the same growth.", "In that growth, with the Fermi level at the conduction-band bottom, the formation energies, in the order in which the acceptors would pin it, are 3.39 eV for the Y vacancy (3−), 4.46 eV for the P vacancy (3−), 3.46 eV for the P vacancy (2−, spin 1/2), 7.06 eV for Y on P (4−), 3.56 eV for the Y vacancy (2−, spin 1/2), 1.88 eV for interstitial P (−), 5.94 eV for Y on P (3−, spin 1/2), 2.07 eV for the P vacancy (−) and 5.38 eV for Y on P (2−). Where a defect costs more at a greater charge, by these energies it never takes that charge with the Fermi level in the gap. Around the Y vacancy (3−), its 8 nearest P (at first 2.94 to 3.04 Å away) move by up to 0.7 Å outwards and 0.1 Å inwards.", "P on Y (4+), P on Y (+) and P on Y (3+) are left out, since each doesn't hold that charge here, and takes electrons from the valence band or from distant atoms. Interstitial P (3−), interstitial P (2−), Y on P (−), P on Y (2−) and P on Y (−) are left out, since each doesn't hold that charge here, and gives electrons to the conduction band or to distant atoms. Whether a defect holds a charge was tested only in PBEsol or r²SCAN, so a state that is left out might be held with the Fermi level between r²SCAN's band edge and HSE06's. Both limits lie beyond r²SCAN's own band edges, so such a state could pin the Fermi level sooner. A hole or an electron in a wide orbital that is made of a band's own states is taken to move with that band's edge from r²SCAN to HSE06. The formation energies above include that change, which is 0.30 eV for the Y vacancy (2−, spin 1/2), 0.14 eV for the P vacancy (3−), 0.14 eV for Y on P (2−), 0.14 eV for Y on P (4−) and 0.07 eV for Y on P (3−, spin 1/2). Far inside a band, a charge state that wasn't calculated can form first. So may one that the defect doesn't hold at the band's edge. Such a limit can therefore be too hopeful, by up to about 1 eV.", "The remaining notes are on the crystal's structure and ground state.", "In r²SCAN, a gap as narrow as this crystal's is often half the real one, or less."]}, "run_times": {"this_property": ["Our DFT code, r²SCAN single point (12 atoms, 40 k-points): 6 s on 4 vCPUs (AMD EPYC).", "Our DFT code, HSE06 single point with band energies (12 atoms, 72 k-points, bands at 2 k-points): 1.7 min on 16 vCPUs (AMD EPYC).", "Our DFT code, r²SCAN single point with band energies (12 atoms, 90 k-points, bands at 4 k-points): 12 s on 4 vCPUs (AMD EPYC).", "Our DFT code, r²SCAN DFPT Γ-point phonons, permittivity and Born charges with their ground state (12 atoms, 108 k-points, further k-points of its own for the field's response): 1.8 min on 16 vCPUs (AMD EPYC).", "pydefect, finite-size charge corrections, 114 runs: 2 to 3 s each on 4 vCPUs, summing to 3.9 min.", "Its runs, timed or not, include those on the perfect crystal, and any on an element, but not those behind its hull of competing phases."]}}